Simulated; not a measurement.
{"formula": "Mg2RuSn", "space_group": "P6_3/mmc", "property": "Mössbauer parameters", "of": {"nucleus": "99Ru"}, "method": {"name": "r²SCAN", "program": "dft", "known_error": "In our tests its isomer shifts missed 11 measured ones by 0.06 mm/s on average, of a range of 1.9."}, "notes": ["The parameters are for atoms at rest. Velocities are for the γ ray of 89.4 keV. The coupling is eQVzz, for the excited level's tabulated quadrupole moment Q of +231 mb (Stone, IAEA, INDC(NDS)-0833, 2021).", "The isomer shift is against Ru metal, from the density at the nucleus by a straight line that is fitted to the measured shifts of 11 sites. Four of those are complex ions, which we calculated in salts of our own choice. We haven't compared this nucleus's calculated couplings with measured ones.", "Spin–orbit coupling is left out, which can move the gradients at and beside Sn. In our tests it moved some heavy elements' by next to nothing, and Bi's in Bi₂Se₃ by over half."], "caution": "Some of these results are doubtful; see the notes after them.", "values": {"sites": {"Ru": {"isomer_shift_mm_per_s": -0.39, "quadrupole_coupling_mm_per_s": -0.08, "Vzz_1e21_V_per_m2": -1.0, "asymmetry": 0, "Vzz_axis": "along c (towards a neighbouring Mg)"}}}, "structure": {"cell": {"a": 4.543, "c": 8.645}, "sites": [["Mg", "4f", "1/3", "2/3", 0.5761], ["Ru", "2c", "1/3", "2/3", 0.25], ["Sn", "2b", 0, 0, 0.25]], "relaxed_in": "r²SCAN", "starting_structure": "a calculated one from the Alexandria database"}, "ground_state": {"method": "r²SCAN", "program": "dft", "energy_above_hull_meV_per_atom": 32, "magnetic_order": "none"}, "notes_on_the_results": {"notes": ["At Ru, a coarser mesh of k-points changes the quadrupole coupling by 0.01 mm/s.", "By Löwdin's projections, Ru's d orbitals hold 7.99 electrons, and dxy + dx²−y² − (dxz + dyz)/2 − dz² is −0.18, with z along the axis of Vzz. These counts move charge from anions to cations, so they compare only between sites with like neighbours, and to about 0.03 electron. A positive imbalance makes Vzz more positive, but uneven p orbitals, which aren't counted, often outweigh it."]}, "run_times": {"this_property": ["r²SCAN single point with electric field gradients (8 atoms, 3,240 k-points): 11 s on 16 vCPUs (AMD EPYC).", "r²SCAN single point with electric field gradients (8 atoms, 1,568 k-points): 23 s on 4 vCPUs (AMD EPYC).", "r²SCAN single point (8 atoms, 726 k-points): 18 s on 4 vCPUs (AMD EPYC).", "Together these used 5.7 vCPU-minutes."]}}